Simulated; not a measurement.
{"formula": "CuVO3", "space_group": "R-3", "property": "vacancy", "of": {"defect": "Cu vacancy", "charge": 0}, "method": {"name": "r²SCAN supercell, relaxed in a fixed cell", "program": "dft", "known_error": "In 25 pure metals the vacancy's energy was 0.3 eV from the measured one on average and up to 1.1 eV off, and five vacancies other than O's in compounds with a gap were 0.2 to 1.1 eV too low; no alloy or metallic compound was checked, and of magnetic compounds only two oxides, whose O vacancies were 0.3 and 0.9 eV too high."}, "notes": ["It is in a supercell of 130 atoms that repeats every 11.3 Å.", "In the compound the chemical potential of Cu is at most its element's, and wherever it is lower, the vacancy costs less by as much.", "Only the neutral defect was calculated, though in a crystal with a gap a charged one may cost less.", "The remaining notes are on the crystal's structure and ground state.", "r²SCAN puts Cu's and Ag's filled d levels too high, so such a compound's gap is typically 0.8 to 1.5 eV too narrow, and can close."], "values": {"formation_energy_with_its_atom_put_in_its_element_eV": 0.41, "the_same_with_no_atom_moved_eV": 0.93, "element_as": "fcc Cu (space group Fm-3m)", "change_of_net_moment_muB": 1.0}, "structure": {"cell": {"a": 4.929, "c": 14.059}, "sites": [["Cu", "6c", 0, 0, 0.1415], ["V", "6c", 0, 0, 0.3552], ["O", "18f", 0.0078, 0.37, 0.9237]], "relaxed_in": "r²SCAN", "starting_structure": "a calculated one from the Materials Project"}, "ground_state": {"method": "r²SCAN", "program": "dft", "energy_above_hull_meV_per_atom": 0, "magnetic_order": "none"}, "notes_on_the_results": {"notes": ["Relaxing moves the nearest atoms: 6 O by 0.07 Å outwards on average.", "The crystal's gap in r²SCAN is 0.71 eV, and the vacancy leaves 1.0 empty states about 0.1 eV above the valence band.", "A learned potential (PET-OMat) gave DFT its first guess, and found no other low minimum by pushing the atoms around this vacancy."]}, "run_times": {"this_property": ["The learned potential PET-OMat, relaxations of a supercell with a vacancy (129 atoms, 1 defect position): 81 s on 16 vCPUs (AMD EPYC).", "r²SCAN relaxation in a fixed cell, 3 runs (2×2×2 k-mesh): from 45 s (129 atoms, 5 steps) to 82 s (129 atoms, spin-polarised, 2 steps) on 16 vCPUs (AMD EPYC), summing to 2.9 min.", "r²SCAN single point, 5 runs: from 17 s (10 atoms, 702 k-points) to 6.5 min (129 atoms, 54 k-points, spin-polarised) on 16 vCPUs (AMD EPYC), summing to 11 min.", "r²SCAN single point (10 atoms, 104 k-points): 11 s on 4 vCPUs (AMD EPYC).", "Together these used 4.0 vCPU-hours.", "Its runs, timed or not, include those on the perfect crystal, but not any shared ones behind its element's energy."]}}